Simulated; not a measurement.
{"formula": "CoPt5", "space_group": "Cmmm", "property": "pair of antisites", "of": {"defect": "Co and Pt on each other's sites", "charge": 0}, "method": {"name": "r²SCAN supercell, relaxed in a fixed cell", "program": "dft", "known_error": "It wasn't checked against measurement; in our tests larger cells changed it by up to 0.52 eV, and may change it by more where the two atoms aren't neighbours or leave their sites."}, "notes": ["Two nearby atoms of unlike elements, from among Co and Pt, were exchanged in a ferromagnetic supercell of 72 atoms that repeats every 11.4 Å, and all atoms were relaxed in the fixed cell.", "An element's sites are numbered in the order in which the structure lists them.", "The values leave out spin–orbit coupling.", "The remaining notes are on the crystal's structure and ground state.", "r²SCAN can give a metal moments that are too large, or that the real one lacks, and can choose the wrong order."], "structure": {"cell": {"a": 3.873, "b": 11.729, "c": 3.903}, "sites": [["Co", "2a", 0, 0, 0], ["Pt", "2c", 0.5, 0, 0.5], ["Pt", "4i", 0, 0.3399, 0], ["Pt", "4j", 0, 0.1651, 0.5]], "relaxed_in": "r²SCAN", "starting_structure": "a calculated one from the Alexandria database"}, "values": {"energy_to_exchange_two_nearby_atoms_eV": 0.27}, "ground_state": {"method": "r²SCAN", "program": "dft", "energy_above_hull_meV_per_atom": 0, "magnetic_order": "ferromagnetic"}, "notes_on_the_results": {"notes": ["The cheapest pair is Co–Pt1 (2.75 Å), whose exchange takes 0.27 eV.", "The mean distance to the atoms that were nearest to each site goes from 2.73 to 2.76 Å with Pt on Co's site (1 Co and 11 Pt) and from 2.73 to 2.70 Å with Co on Pt1's site (9 Pt and 3 Co).", "The exchanged atoms' moments: Pt +0.2 μB, against +0.3 on its own site; Co +2.3 μB, against +2.3 on its own site. Each is counted in a sphere whose size follows the atom's shortest bond, so part of a change can come from that.", "A learned potential (PET-OMat) gave DFT its first guesses, and found no other low minimum by pushing the atoms around this pair, leaving aside any in which it goes back. Also relaxed: Co–Pt2 (2.70 Å), 0.20 eV higher; Co–Pt3 (2.75 Å), 0.27 eV higher. That comparison is only on the relaxation's coarser k-points."]}, "run_times": {"this_property": ["The learned potential PET-OMat, relaxations of a supercell with an antisite pair (72 atoms, 3 defect positions): 21 s on 16 vCPUs (Intel Xeon).", "r²SCAN relaxation in a fixed cell, 4 runs (72 atoms, 16 k-points, spin-polarised, 4 steps): 3.8 to 6.0 min each on 16 vCPUs (Intel Xeon), summing to 20 min.", "r²SCAN single point, 11 runs (spin-polarised): from 26 s (6 atoms, 1,500 k-points) to 20 min (72 atoms, 5×5×5 k-mesh) on 16 vCPUs, summing to 65 min.", "r²SCAN single point (6 atoms, 192 k-points, spin-polarised): 17 s on 4 vCPUs (Intel Xeon).", "Together these used 23 vCPU-hours.", "Its runs, timed or not, include those on the perfect crystal."]}}